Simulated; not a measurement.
{"formula": "TiVSe4", "space_group": "C2/m", "property": "plasma frequency and Fermi velocity", "method": {"name": "r²SCAN+rVV10", "program": "The DFT code and BoltzTraP2 26.3.1", "known_error": "In our tests on 28 metals, its plasma frequencies missed the measured ones by 13% in the median and were mostly too high, most of all in the magnets Fe and FeSn, at 1.7 and 2.6 times the measured."}, "notes": ["BoltzTraP2 interpolated the bands from 1334 irreducible k-points. The sums over the Fermi surface are at 300 K, without spin–orbit coupling. The plasma frequency is Drude's, unscreened. All electrons are taken to have one mean free path λ, which isn't calculated. Correlations that make electrons heavier are left out.", "These are the figures of the magnetic order that is given, and can change much with that order.", "The remaining notes are on the crystal's structure and ground state.", "Without a U, r²SCAN+rVV10 can turn an insulating sulfide or selenide with moments into a metal, as r²SCAN did GaV₄S₈ in our tests, though most such metals had no gap in HSE06 either.", "r²SCAN+rVV10 can give a metal moments that are too large, or that the real one lacks, and can choose the wrong order."], "caution": "The crystal's structure or ground state is in some doubt; see the notes after the results.", "structure": {"cell": {"a": 13.585, "b": 3.466, "c": 6.025, "beta": 116.16}, "sites": [["Ti", "2a", 0, 0, 0], ["V", "2d", 0, 0.5, 0.5], ["Se", "4i", 0.1249, 0, 0.462], ["Se", "4i", 0.3734, 0, 0.0411]], "relaxed_in": "r²SCAN+rVV10", "starting_structure": "a calculated one from the Alexandria database"}, "values": {"plasma_frequency_eV": 2.04, "rms_fermi_velocity_1e5_m_per_s": 3.63, "resistivity_times_mean_free_path_1e-16_ohm_m2": 48.5, "lowest_plasma_frequency_eV": 0.92, "highest_plasma_frequency_eV": 2.45, "resistivity_times_mean_free_path_along_best_axis_1e-16_ohm_m2": 33.9, "resistivity_times_mean_free_path_along_worst_axis_1e-16_ohm_m2": 176, "spin_polarisation_of_current_percent": -6}, "ground_state": {"method": "r²SCAN+rVV10", "program": "dft", "energy_above_hull_meV_per_atom": 12, "magnetic_order": "ferromagnetic", "kind_of_order_is_decided_in_this_method": false}, "notes_on_the_results": {"notes": ["The plasma frequency is 2.45 eV along b, 2.37 along c and 0.92 normal to the bc plane, with a root mean square of 2.04.", "The resistivity times λ is 33.9 × 10⁻¹⁶ Ω m² along b, 37.5 along c and 176 normal to the bc plane, with a harmonic mean of 48.5.", "The mean plasma frequency is 1.40 eV for the majority spin and 1.49 eV for the minority spin, which add in squares. In these sums the two spins have 0.20 and 0.06 states per eV and atom, with root-mean-square velocities of 2.83 and 5.55 × 10⁵ m/s. With one relaxation time, the current's spin polarisation is 6%, in favour of the minority spin.", "The remaining notes are on the crystal's structure and ground state.", "The magnetic order is undecided, since the lowest states are too close to rank with confidence."]}, "run_times": {"this_property": ["r²SCAN+rVV10 single point with band energies, 6 runs (6 atoms, 640 k-points, spin-polarised): from 17 s (bands at 176 k-points) to 44 s (bands at 414 k-points) on 16 vCPUs, summing to 2.5 min.", "BoltzTraP2, band interpolation and Boltzmann transport, 3 runs (6 atoms): from 6 s (8 bands, 414 irreducible k-points) to 10 s (9 bands, 1,334 irreducible k-points) on 4 vCPUs (AMD EPYC), summing to 25 s.", "Together these used 42 vCPU-minutes."]}}